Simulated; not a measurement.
{"formula": "RbMnUSe3", "space_group": "Cmcm", "property": "orbital make-up of the electronic states", "method": {"name": "r²SCAN+rVV10, with Löwdin's projections of the states", "program": "our DFT code", "known_error": "In our tests on 61 crystals, our DFT code and VASP agreed within 0.05 eV on a centre and 1 point on a share nine times in ten, but another choice of orbitals often changes a share by 10 to 60% of itself, and typically moves a centre by 0.1 eV, or by 0.3 for an early metal's d and 0.7 for a metal's p."}, "notes": ["Our DFT code projects the states on free atoms' orbitals, made orthogonal by Löwdin's method, and our own script averages over energy, so counts and shares are approximate.", "A shell's centre is the mean energy of the middle 80% of its filled states, over all its element's atoms, and its marks are the means around their 10% and 90% points. Its count includes its share of the bonds, so a formally empty shell has one too.", "Energies are from the Fermi level, and states are counted down to −12 eV, or −17 for Rb 4p, U 6d and Se 4p. A shell may have gaps between its marks, so its centre is a mean and needn't be a level. Weight in a distant band can pull a mark far out, and the centre too.", "In reality the 5f states of U are much changed by spin–orbit coupling and by correlation, which are left out, so their figures are only a rough guide.", "Densities of states are of both spins, and are converged to about 5%, except beside narrow peaks and in dips. Those at the Fermi level are averaged over about 0.1 eV, so beside a steep edge they take in its tail.", "The empty d shell of Rb isn't projected on, though those of Ca, Sr and Ba are. So the other atoms' figures take in part of that weight, and can read up to about a fifth higher than they would beside one of those three.", "The rest of the states lies in shells that aren't named, such as most elements' outer s, or in no orbital, as between the atoms. Most metals' empty p shells aren't projected on, so their neighbours' counts and shares take in part of that weight.", "The d shell of U is wide enough to take in part of the neighbours' states, so its weight in the filled states and at the Fermi level can be too high.", "These states are calculated without spin–orbit coupling, which would split Rb 4p and Se 4p.", "The remaining notes are on the crystal's structure and ground state.", "A partly filled 5f shell has several states in r²SCAN, and a calculation can end in one that is up to 0.1 eV per atom above the lowest, with another gap and another ranking of the magnetic orders.", "The ground state's moments on uranium are the spins alone, without the orbital moments that spin–orbit coupling brings. The real moments on uranium, and their order, may be quite different, or they may vanish.", "r²SCAN puts the filled 5f levels of uranium too high and the empty ones too low, which can close a gap, and then makes its magnetic order unreliable.", "Without a U, r²SCAN+rVV10 can turn an insulating sulfide or selenide with moments into a metal, as r²SCAN did GaV₄S₈ in our tests, though most such metals had no gap in HSE06 either.", "r²SCAN+rVV10 can give a metal moments that are too large, or that the real one lacks, and can choose the wrong order."], "caution": "The crystal's structure or ground state is in some doubt; see the notes after the results.", "structure": {"cell": {"a": 4.18, "b": 15.022, "c": 11.094}, "sites": [["Rb", "4c", 0, 0.2596, 0.25], ["Mn", "4c", 0, 0.5398, 0.25], ["U", "4a", 0, 0, 0], ["Se", "4c", 0, 0.9408, 0.25], ["Se", "8f", 0, 0.3717, 0.5608]], "relaxed_in": "r²SCAN+rVV10", "starting_structure": "a calculated one from the Open Quantum Materials Database"}, "values": {"filled_shells": {"Rb 4p": {"electrons_per_atom": 6.0, "centre_eV": -12.08, "lower_mark_eV": -12.2, "upper_mark_eV": -12.0}, "Mn 3d": {"electrons_per_atom": 5.4, "centre_eV": -3.65, "lower_mark_eV": -4.9, "upper_mark_eV": -1.7}, "U 6d": {"electrons_per_atom": 2.3, "centre_eV": null, "lower_mark_eV": null, "upper_mark_eV": -1.8}, "U 5f": {"electrons_per_atom": 3.1, "centre_eV": -0.77, "lower_mark_eV": -2.8, "upper_mark_eV": -0.4}, "Se 4p": {"electrons_per_atom": 4.7, "centre_eV": -3.57, "lower_mark_eV": -5.1, "upper_mark_eV": -2.1}}, "states_at_the_fermi_level_per_eV_per_atom": 0.2, "mean_states_per_eV_per_atom_in_ranges_from_the_fermi_level": {"−1.5 to 0 eV": 0.34, "−0.3 to 0 eV": 0.19, "0 to 0.3 eV": 0.24, "0 to 1.5 eV": 0.64}, "shares_at_the_fermi_level_percent": {"U 5f": 43, "U 6d": 24, "Mn 3d": 20, "Se 4p": 9, "the rest": 4}, "states_at_the_fermi_level_per_eV_per_atom_of_its_element": {"Mn 3d": 0.24, "U 6d": 0.29, "U 5f": 0.52, "Se 4p": 0.035}}, "ground_state": {"method": "r²SCAN+rVV10", "program": "our DFT code", "energy_above_hull_meV_per_atom": 10, "magnetic_order": "ferrimagnetic", "kind_of_order_is_decided_in_this_method": false}, "notes_on_the_results": {"notes": ["Part of U 6d lies far down, among the s bands, which pull its lower mark down to −13.5 eV, and can pull its centre too, which comes out at −4.82 eV, so neither is given as a value.", "Within 1.5 eV of the Fermi level the density of states, per eV and atom and averaged over about 0.1 eV, is highest (1.59) at the upper end of that range. Unaveraged, it is under 0.002, as in a gap or a very light band, from about −1.31 to −0.76 eV.", "The remaining notes are on the crystal's structure and ground state.", "The magnetic order is undecided, since the lowest states are too close to rank with confidence."]}, "run_times": {"this_property": ["Our DFT code, r²SCAN+rVV10 single point with density of states (12 atoms, 324 k-points, 1,536-point k-mesh for the density of states, spin-polarised): 6.2 min on 16 vCPUs (Intel Xeon)."]}}